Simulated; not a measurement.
{"formula": "Na2Cu2PuSe4", "space_group": "C2/m", "property": "band gap", "method": {"name": "HSE06, without phonons or spin–orbit coupling", "program": "dft", "known_error": "We have no test on such magnets, and in our tests on four magnetic dioxides of actinides HSE06 missed the measured gap by 0.3 eV on average."}, "notes": ["Whether the gap is direct is judged in the zone of the magnetic cell, which is twice as large as the crystal's primitive cell and folds its bands.", "HSE06 with spin–orbit coupling isn't set up here for magnets.", "Spin–orbit coupling, which is left out, splits a partly filled f shell, and may change this gap markedly.", "The remaining notes are on the crystal's structure and ground state.", "A partly filled 5f shell has several states in r²SCAN, and a calculation can end in one that is up to 0.1 eV per atom above the lowest, with another gap and another ranking of the magnetic orders.", "r²SCAN puts the filled 5f levels of plutonium too high and the empty ones too low, which can close a gap.", "r²SCAN can give a metal moments that are too large, or that the real one lacks, and can choose the wrong order."], "caution": "Some of these results are doubtful; see the notes after them.", "structure": {"cell": {"a": 14.504, "b": 3.98, "c": 7.535, "beta": 112.41}, "sites": [["Na", "4i", 0.1324, 0, 0.5617], ["Cu", "4i", 0.3135, 0, 0.0021], ["Pu", "2a", 0, 0, 0], ["Se", "4i", 0.211, 0, 0.2071], ["Se", "4i", 0.4819, 0, 0.2533]], "relaxed_in": "r²SCAN", "starting_structure": "a calculated one from the Open Quantum Materials Database"}, "values": {"band_gap_eV": 0.34, "gap_type": "indirect", "least_direct_gap_eV": 0.55, "band_gap_with_spin_orbit_eV": null}, "ground_state": {"method": "r²SCAN", "program": "dft", "energy_above_hull_meV_per_atom": 0, "band_gap_eV": 0.0, "band_gap_with_spin_orbit_eV": 0.0, "magnetic_order": "antiferromagnetic"}, "notes_on_the_results": {"notes": ["HSE06's state is the lower of two that were found with the d or f orbitals filled differently, by 2 meV per atom.", "The remaining notes are on the crystal's structure and ground state.", "The ground state's moments on plutonium are the spins alone, without the orbital moments that spin–orbit coupling brings. The real moments on plutonium, and their order, may be quite different, or they may vanish."]}, "run_times": {"this_property": ["HSE06 single point with band energies, 3 runs (18 atoms, 48 k-points, spin-polarised): from 58 min to 80 min (both of those: bands at 6 k-points) on 32 vCPUs (Intel Xeon), summing to 3.3 h.", "PBEsol+U single point, 2 runs (18 atoms, 6 k-points, spin-polarised): 24 to 97 s each on 4 vCPUs (Intel Xeon).", "PBEsol+U search for the lowest filling of the orbitals (18 atoms, 6 k-points, spin-polarised, light settings): 7.3 min on 4 vCPUs (Intel Xeon).", "HSE06 single point with band energies, with its SCF unconverged, 2 runs (18 atoms, 48 k-points, spin-polarised): 6.2 min (bands at 6 k-points) and 8.9 min (bands at 7 k-points) on 32 vCPUs (Intel Xeon).", "Together these used 114 vCPU-hours."]}}